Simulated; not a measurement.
{"formula": "NaIn2NpCl6", "space_group": "C2/m", "property": "band gap", "method": {"name": "HSE06, without phonons or spin–orbit coupling", "program": "dft", "known_error": "We have no test on such magnets, and in our tests on four magnetic dioxides of actinides HSE06 missed the measured gap by 0.3 eV on average."}, "notes": ["The least direct gap is taken within one spin.", "Spin–orbit coupling, which is left out, splits a partly filled f shell, and may change this gap markedly.", "Coordinates of k are in the reciprocal axes of the conventional cell.", "The remaining notes are on the crystal's structure and ground state.", "A partly filled 5f shell has several states in r²SCAN, and a calculation can end in one that is up to 0.1 eV per atom above the lowest, with another gap and another ranking of the magnetic orders.", "The ground state's moments on neptunium are the spins alone, without the orbital moments that spin–orbit coupling brings. The real moments on neptunium, and their order, may be quite different, or they may vanish.", "r²SCAN puts the filled 5f levels of neptunium too high and the empty ones too low, so the real gap may be much wider than r²SCAN's, as it was by 1.5 to 2 eV in our tests of three dioxides.", "r²SCAN+rVV10 can choose the wrong magnetic order, or give one to a crystal that really has none."], "caution": "The crystal's structure or ground state is in some doubt; see the notes after the results.", "values": {"band_gap_eV": 2.91, "gap_type": "indirect", "valence_top_at": "Γ", "conduction_bottom_at": "zone-boundary point k = (1, 0, 0)", "least_direct_gap_eV": 2.99, "least_direct_gap_at": "zone-boundary point k = (1, 0, 0)", "band_gap_with_spin_orbit_eV": null}, "structure": {"cell": {"a": 12.882, "b": 7.393, "c": 7.662, "beta": 126.4}, "sites": [["Na", "2a", 0, 0, 0], ["In", "4i", 0.2532, 0, 0.7806], ["Np", "2d", 0, 0.5, 0.5], ["Cl", "4i", 0.2496, 0, 0.3545], ["Cl", "8j", 0.063, 0.245, 0.8073]], "relaxed_in": "r²SCAN+rVV10", "starting_structure": "a calculated one from the Alexandria database"}, "ground_state": {"method": "r²SCAN+rVV10", "program": "dft", "energy_above_hull_meV_per_atom": 66, "band_gap_eV": 1.71, "band_gap_with_spin_orbit_eV": 1.37, "magnetic_order": "ferromagnetic", "kind_of_order_is_decided_in_this_method": false}, "notes_on_the_results": {"notes": ["Both edges belong to the majority spin.", "HSE06 with spin–orbit coupling isn't set up here for magnets. The change that the coupling makes in r²SCAN+rVV10 would leave a gap of 2.57 eV, but what it does to this partly filled shell there needn't hold in HSE06.", "The remaining notes are on the crystal's structure and ground state.", "The magnetic order is undecided, since the lowest states are too close to rank with confidence.", "The magnetic order is in doubt, since the runs that ranked the orders may have filled the orbitals differently."]}, "run_times": {"this_property": ["HSE06 single point with band energies, with its SCF unconverged, 2 runs (10 atoms, 3×3×3 k-mesh, bands at 7 k-points, spin-polarised): 44 to 68 s each on 16 vCPUs.", "PBEsol+U single point, 3 runs (10 atoms, 2×2×2 k-mesh, spin-polarised): 11 to 59 s each on 4 vCPUs (Intel Xeon), summing to 98 s.", "PBEsol+U search for the lowest filling of the orbitals (10 atoms, 2×2×2 k-mesh, spin-polarised, light settings): 2.4 min on 4 vCPUs (Intel Xeon).", "HSE06 single point with band energies (10 atoms, 3×3×3 k-mesh, bands at 7 k-points, spin-polarised): 8.1 min on 16 vCPUs (Intel Xeon).", "Together these used 2.9 vCPU-hours."]}}